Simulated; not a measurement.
{"formula": "Mn3Co4As", "space_group": "I4/mmm", "property": "plasma frequency and Fermi velocity", "method": {"name": "r²SCAN", "program": "The DFT code and BoltzTraP2 26.3.1", "known_error": "In our tests on 28 metals, its plasma frequencies missed the measured ones by 13% in the median and were mostly too high, most of all in the magnets Fe and FeSn, at 1.7 and 2.6 times the measured."}, "notes": ["BoltzTraP2 interpolated the bands from 1237 irreducible k-points. The sums over the Fermi surface are at 300 K, without spin–orbit coupling. The plasma frequency is Drude's, unscreened. All electrons are taken to have one mean free path λ, which isn't calculated. Correlations that make electrons heavier are left out.", "These are the figures of the magnetic order that is given, and can change much with that order.", "The remaining notes are on the crystal's structure and ground state.", "r²SCAN puts the magnetic metals Cr, Fe and Co too low in energy beside many of their compounds, so one that has been made can seem unstable, most of all where that element is among its competing phases.", "r²SCAN can give a metal moments that are too large, or that the real one lacks, and can choose the wrong order.", "r²SCAN's large moments on Mn made several metals' volumes over 5% too large in our tests."], "structure": {"cell": {"a": 4.03, "c": 11.442}, "sites": [["Mn", "2a", 0, 0, 0], ["Mn", "4e", 0, 0, 0.2509], ["Co", "8g", 0, 0.5, 0.1235], ["As", "2b", 0, 0, 0.5]], "relaxed_in": "r²SCAN", "starting_structure": "a guess, made by putting other elements into another crystal's structure, and relaxing or resizing it with learned potentials"}, "values": {"plasma_frequency_eV": 3.05, "rms_fermi_velocity_1e5_m_per_s": 3.29, "resistivity_times_mean_free_path_1e-16_ohm_m2": 19.5, "lowest_plasma_frequency_eV": 3.01, "highest_plasma_frequency_eV": 3.14, "resistivity_times_mean_free_path_along_best_axis_1e-16_ohm_m2": 19.3, "resistivity_times_mean_free_path_along_worst_axis_1e-16_ohm_m2": 19.7, "spin_polarisation_of_current_percent": 100}, "ground_state": {"method": "r²SCAN", "program": "dft", "energy_above_hull_meV_per_atom": 33, "magnetic_order": "ferromagnetic"}, "notes_on_the_results": {"notes": ["The plasma frequency is 3.01 eV in the ab plane and 3.14 along c, with a root mean square of 3.05.", "The resistivity times λ is 19.3 × 10⁻¹⁶ Ω m² in the ab plane and 19.7 along c, with a harmonic mean of 19.5.", "The mean plasma frequency is 3.05 eV for the majority spin and 0.03 eV for the minority spin, which add in squares. In these sums the two spins have 0.38 and 0.00 states per eV and atom. With one relaxation time, the current's spin polarisation is 100%, in favour of the majority spin."]}, "run_times": {"this_property": ["r²SCAN single point with band energies, 10 runs (8 atoms, 864 k-points, spin-polarised): from 12 s (bands at 87 k-points) to 25 s (bands at 412 k-points) on 16 vCPUs (AMD EPYC), summing to 3.3 min.", "BoltzTraP2, band interpolation and Boltzmann transport, 4 runs (8 atoms): from 7 s (11 bands, 87 irreducible k-points) to 18 s (12 bands, 1,237 irreducible k-points) on 4 vCPUs (AMD EPYC), summing to 43 s.", "Together these used 56 vCPU-minutes."]}}